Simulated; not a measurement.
{"subject": "A step of wet etching: the Si–N bond of Si(NH₂)₃–NHSi(NH₂)₃, attacked in water by water, with 3 further water molecules", "context": "The cluster is a free molecule that stands for one site of silicon nitride, with no lattice to hold it. The etchant is met in rinses and every aqueous bath. Clusters and etchants are crossed systematically, so this needn't be a workable etch, and one step's rate isn't a film's etch rate.", "cluster_smiles": "N[Si](N)(N)[NH:2][Si:1](N)(N)N", "etchant_smiles": "[OH2:3]", "numbered_atoms": "1 is the centre, 2 leaves it, and 3 or an atom like it attacks. Protons on N, O, S and halogens are free to move, so the names are of the starting forms.", "total_charge": 0, "method": {"search": "A learned potential (OrbMol-v2), with a correction for the solvent that we fitted to DFT, searched at random for the complexes, intermediates and saddles, with protons passing directly or by way of the other molecules. It kept only paths on which the named etchant breaks the named bond, though a water may bind the centre too, and which leave the cluster's other bonds whole. So an attack by another of the molecules, on another bond or on a capping group may be faster. Most of that search ran on a quicker network that we taught to copy the potential, which then refined the lowest. All structures are closed shells, so no path by way of radicals, or of the solid's own electrons and holes, was searched.", "structures_and_vibrations": "B3LYP-D4 in PySCF, in a C-PCM continuum of water with SMD's radii (but at least 2 Å for metals), then converged the lowest candidates, followed each saddle downhill to both its ends by relaxations in short steps, and gave the vibrations, by differences of its forces. Its basis is def2-SVP on H to F, and def2-TZVP on heavier atoms without the main groups' f functions, with diffuse functions on N, chalcogens and halogens. Every structure, vibration and energy here is from DFT or beyond. ", "energies": "Final energies are single points by PySCF, in the def2-TZVPD basis with density fitting, in SMD's continuum of water at 25 °C, with SMD18's radii for Br and I and at least 2 Å for each metal. Elements past Kr have def2's scalar-relativistic core potentials, and there is no other relativity, no spin–orbit coupling and no counterpoise correction. The second continuum is C-PCM, with 1.2 times the van der Waals radii (1.32 Å for H, and at least 2.4 Å for metals) and no surface tensions. The values in a vacuum are on the same structures. There most ions with two or more negative charges don't bind their last electrons, which only the basis holds in. CCSD(T) is a composite estimate of its basis limit in a vacuum, with ωB97M-V's solvation energy added: Hartree–Fock in quadruple zeta, MP2's correlation extrapolated from triple and quadruple zeta (both by PySCF), and Psi4's DLPNO-CCSD(T) less its local MP2 in triple zeta, with its normal cut-offs, but for a tight one on pairs and looser ones on triples. The bases are jun-cc-pV(n+d)Z for H, B to F and Al to Cl, cc-pwCVnZ for the d block, and aug-cc-pwCVnZ less its highest diffuse shell for the heavier p block, with core potentials from Cu on. The d block's outer cores and the heavier p block's d shells are correlated, and other cores are frozen. On 14 small reactions of ours, the local approximation was 0.014 eV (0.6% of their mean size) from canonical CCSD(T) on average, and at most 0.04 eV (3%), and bound every complex a little too weakly.", "charges_and_bond_orders": "Charges, Wiberg's bond orders (both in intrinsic atomic orbitals) and frontier levels are ωB97M-V's in SMD. Atoms are numbered by their lines in that point's own structure, and angles are in degrees.", "free_energies": "A free energy adds to each method's energy the zero-point and thermal terms of a rigid rotor and harmonic oscillator, with Grimme's free-rotor entropy for soft modes, at 1 mol/L. Each state is the lowest arrangement that was found for it, with no symmetry number or entropy of conformers, so values are for one bond. Changes of conformer and of hydrogen bonds, the moves of protons away from an intermediate's centre or within the reactants' and products' complexes, and a metal's uptake of water are all taken to be fast.", "barriers_and_rates": "The barrier is the largest rise in free energy along the path, from the separate reactants, their complex, or any intermediate that is reached before that rise's top. B3LYP-D4, with estimated thermal terms, judges which minima off the path are so reached. But where such a minimum seemed deep enough to raise the barrier, and its way in lay within about 30 kJ/mol of that top, ωB97M-V at 25 °C settles it for all methods. Every method's barrier is along the path that is lowest by ωB97M-V, which needn't be its own lowest. Rates are Eyring's, with no tunnelling or recrossing. The continuum is that of pure water at 25 °C at every temperature, which is a rough stand-in for a hot or concentrated bath, and its own entropy is counted in the energy. Bringing molecules together costs a gas's entropy here, so a barrier from the separate reactants probably grows too fast with temperature, by roughly 15 kJ/mol in 100 K, and these rates give no reliable activation energy."}, "known_errors": "These calculations missed their check against measurements, in every method. On 31 measured rates of molecules in water, ωB97M-V's barriers are 13 kJ/mol (17%) off on average, which is over a hundredfold in rate. It orders 49 of 53 clearly different pairs of molecules' rates rightly, but its differences are about as far off as the measured ones are large. Against 19 etch rates of Si, Ge and their compounds, each taken as one site's barrier, it's 27 kJ/mol (30%) off, and orders only 16 of 21 clear pairs rightly, so it doesn't predict selectivities. Its 22 activation energies are 30 kJ/mol (51%) too low on average. No molecule tested an oxidation, fluoride's attack on Si, or any bond of Si or Ge but Si–O, and nothing tested HfO₂, ZrO₂, a low-k film or any III–V compound but AlN. For Si–N bonds, ωB97M-V's barriers are 38 kJ/mol (40%) too low on average against six etch rates of silicon nitride, and they wrongly make it faster than silica in dilute HF. In our own tests, three new searches in place of the one, with an earlier and less thorough way of following them up, moved 102 barriers by 4 kJ/mol (6%) on average, 13 of them by over 10, and by at most 26. Converging and vibrating the structures again in a triple-zeta basis on every atom moved 21 smaller cases' barriers by 1.2 kJ/mol (1.4%) on average, and by at most 4. The forces leave out the grid's response. Adding it, on a finer grid, moved 34 structures' free energies by 0.3 kJ/mol on average (0.4% of a typical barrier), and by at most 3.", "separate_reactants": {"about": "The zero of every level is the cluster alone at 1 mol/L, and the etchant together with its waters at 13.8 mol/L, which is pure water's 55.3 shared among such clusters, each in the continuum.", "cluster": {"centre": "Si6", "centre's_charge": 1.73, "centre's_neighbours": [{"atoms": "Si6–N5", "group": "NH(Si), which leaves", "length_ang": 1.728, "bond_order": 0.76, "charge": -1.21, "hydrogen_bonds_accepted": 0}, {"atoms": "Si6–N7", "group": "NH₂", "length_ang": 1.723, "bond_order": 0.8, "charge": -1.06, "hydrogen_bonds_accepted": 0, "angle_from_the_leaving_atom": 121}, {"atoms": "Si6–N8", "group": "NH₂", "length_ang": 1.724, "bond_order": 0.79, "charge": -1.06, "hydrogen_bonds_accepted": 0, "angle_from_the_leaving_atom": 105}, {"atoms": "Si6–N9", "group": "NH₂", "length_ang": 1.728, "bond_order": 0.8, "charge": -1.06, "hydrogen_bonds_accepted": 0, "angle_from_the_leaving_atom": 104}], "highest_filled_eV": -8.994, "lowest_empty_eV": 0.73}, "etchant_with_its_waters": {"molecules": "4 H₂O", "highest_filled_eV": -11.552}}, "mechanism": "associative: the centre takes a new group, and the bond breaks afterwards", "lowest_path_found": [{"point": "the reactants' complex", "molecules": "Si₂H₁₃N₇ + 4 H₂O", "free_energy_at_25_C_kJ_per_mol": {"ωB97M-V": 5.4, "PBE0-D3(BJ)": -7.7, "r²SCAN-D4": -4.9, "LC-ωPBE-D3(BJ)": 0.6, "ωB97M-V in C-PCM": 18.8}, "energy_without_thermal_terms_by_ωB97M-V_kJ_per_mol": -60.2, "centre": "Si6", "centre's_charge": 1.75, "centre's_neighbours": [{"atoms": "Si6–N5", "group": "NH(Si), which leaves", "length_ang": 1.717, "bond_order": 0.79, "charge": -1.2, "hydrogen_bonds_accepted": 0}, {"atoms": "Si6–N7", "group": "NH₂", "length_ang": 1.732, "bond_order": 0.77, "charge": -1.03, "hydrogen_bonds_accepted": 1, "angle_from_the_leaving_atom": 117}, {"atoms": "Si6–N8", "group": "NH₂", "length_ang": 1.738, "bond_order": 0.78, "charge": -1.01, "hydrogen_bonds_accepted": 1, "angle_from_the_leaving_atom": 103}, {"atoms": "Si6–N9", "group": "NH₂", "length_ang": 1.73, "bond_order": 0.79, "charge": -1.01, "hydrogen_bonds_accepted": 1, "angle_from_the_leaving_atom": 106}]}, {"point": "saddle 1", "what": "Between the two ends of its descents, Si6–O13 forms.", "unstable_mode_per_cm": "150i", "that_mode_mostly_changes": ["Si6–O13"], "free_energy_at_25_C_kJ_per_mol": {"ωB97M-V": 72.1, "PBE0-D3(BJ)": 64.1, "r²SCAN-D4": 60.0, "LC-ωPBE-D3(BJ)": 69.0, "ωB97M-V in C-PCM": 76.1}, "energy_without_thermal_terms_by_ωB97M-V_kJ_per_mol": 13.3, "centre": "Si6", "centre's_charge": 1.73, "centre's_neighbours": [{"atoms": "Si6–N5", "group": "NH(Si), which leaves", "length_ang": 1.714, "bond_order": 0.8, "charge": -1.19, "hydrogen_bonds_accepted": 0}, {"atoms": "Si6–N7", "group": "NH₂", "length_ang": 1.738, "bond_order": 0.78, "charge": -1.06, "hydrogen_bonds_accepted": 0, "angle_from_the_leaving_atom": 101}, {"atoms": "Si6–N8", "group": "NH₃", "length_ang": 1.862, "bond_order": 0.52, "charge": -0.78, "hydrogen_bonds_accepted": 0, "angle_from_the_leaving_atom": 113}, {"atoms": "Si6–N9", "group": "NH₂", "length_ang": 1.704, "bond_order": 0.86, "charge": -1.03, "hydrogen_bonds_accepted": 0, "angle_from_the_leaving_atom": 127}, {"atoms": "Si6–O13", "group": "OH", "length_ang": 2.47, "bond_order": 0.18, "charge": -0.91, "hydrogen_bonds_accepted": 2, "angle_from_the_leaving_atom": 80}]}, {"point": "intermediate 1", "what": "an adduct", "molecules": "Si₂H₁₅N₇O + 3 H₂O", "free_energy_at_25_C_kJ_per_mol": {"ωB97M-V": -6.5, "PBE0-D3(BJ)": -14.5, "r²SCAN-D4": -16.8, "LC-ωPBE-D3(BJ)": -12.0, "ωB97M-V in C-PCM": 8.1}, "energy_without_thermal_terms_by_ωB97M-V_kJ_per_mol": -78.6, "centre": "Si6", "centre's_charge": 1.72, "centre's_neighbours": [{"atoms": "Si6–N5", "group": "NH(Si), which leaves", "length_ang": 1.751, "bond_order": 0.73, "charge": -1.19, "hydrogen_bonds_accepted": 0}, {"atoms": "Si6–N7", "group": "NH₂", "length_ang": 1.757, "bond_order": 0.74, "charge": -1.01, "hydrogen_bonds_accepted": 1, "angle_from_the_leaving_atom": 119}, {"atoms": "Si6–N8", "group": "NH₂", "length_ang": 1.769, "bond_order": 0.71, "charge": -1.0, "hydrogen_bonds_accepted": 1, "angle_from_the_leaving_atom": 116}, {"atoms": "Si6–N9", "group": "NH₃", "length_ang": 2.126, "bond_order": 0.34, "charge": -0.78, "hydrogen_bonds_accepted": 0, "angle_from_the_leaving_atom": 85}, {"atoms": "Si6–O10", "group": "OH", "length_ang": 1.728, "bond_order": 0.62, "charge": -0.98, "hydrogen_bonds_accepted": 0, "angle_from_the_leaving_atom": 97}]}, {"point": "saddle 2", "what": "Between the two ends of its descents, H20 moves from O13 to N5 and H33 moves from O10 to O13.", "unstable_mode_per_cm": "892i", "that_mode_mostly_changes": ["O13–H20", "N5–H20"], "free_energy_at_25_C_kJ_per_mol": {"ωB97M-V": 30.7, "PBE0-D3(BJ)": 20.4, "r²SCAN-D4": 12.9, "LC-ωPBE-D3(BJ)": 19.4, "ωB97M-V in C-PCM": 44.4}, "energy_without_thermal_terms_by_ωB97M-V_kJ_per_mol": -13.8, "centre": "Si6", "centre's_charge": 1.7, "centre's_neighbours": [{"atoms": "Si6–N5", "group": "NH₂(Si), which leaves", "length_ang": 1.91, "bond_order": 0.52, "charge": -1.04, "hydrogen_bonds_accepted": 0}, {"atoms": "Si6–N7", "group": "NH₃", "length_ang": 2.036, "bond_order": 0.4, "charge": -0.76, "hydrogen_bonds_accepted": 0, "angle_from_the_leaving_atom": 177}, {"atoms": "Si6–N8", "group": "NH₂", "length_ang": 1.729, "bond_order": 0.81, "charge": -1.04, "hydrogen_bonds_accepted": 0, "angle_from_the_leaving_atom": 93}, {"atoms": "Si6–N9", "group": "NH₂", "length_ang": 1.719, "bond_order": 0.82, "charge": -1.05, "hydrogen_bonds_accepted": 0, "angle_from_the_leaving_atom": 95}, {"atoms": "Si6–O10", "group": "OH", "length_ang": 1.704, "bond_order": 0.64, "charge": -0.88, "hydrogen_bonds_accepted": 2, "angle_from_the_leaving_atom": 92}], "other_changing_bonds": [{"atoms": "N5–H20", "length_ang": 1.223, "bond_order": 0.5}, {"atoms": "O13–H20", "length_ang": 1.305, "bond_order": 0.35}], "other_imaginary_modes_counted_as_real_per_cm": ["6i"]}, {"point": "intermediate 2", "what": "an adduct", "molecules": "Si₂H₁₅N₇O + 3 H₂O", "free_energy_at_25_C_kJ_per_mol": {"ωB97M-V": 9.1, "PBE0-D3(BJ)": 2.5, "r²SCAN-D4": -4.9, "LC-ωPBE-D3(BJ)": 2.6, "ωB97M-V in C-PCM": 24.9}, "energy_without_thermal_terms_by_ωB97M-V_kJ_per_mol": -52.3, "centre": "Si6", "centre's_charge": 1.71, "centre's_neighbours": [{"atoms": "Si6–N5", "group": "NH₂(Si), which leaves", "length_ang": 2.049, "bond_order": 0.39, "charge": -0.94, "hydrogen_bonds_accepted": 0}, {"atoms": "Si6–N7", "group": "NH₃", "length_ang": 2.034, "bond_order": 0.39, "charge": -0.76, "hydrogen_bonds_accepted": 0, "angle_from_the_leaving_atom": 175}, {"atoms": "Si6–N8", "group": "NH₂", "length_ang": 1.737, "bond_order": 0.79, "charge": -1.04, "hydrogen_bonds_accepted": 0, "angle_from_the_leaving_atom": 90}, {"atoms": "Si6–N9", "group": "NH₂", "length_ang": 1.764, "bond_order": 0.73, "charge": -1.01, "hydrogen_bonds_accepted": 1, "angle_from_the_leaving_atom": 88}, {"atoms": "Si6–O10", "group": "O", "length_ang": 1.606, "bond_order": 0.89, "charge": -1.07, "hydrogen_bonds_accepted": 3, "angle_from_the_leaving_atom": 93}]}, {"point": "saddle 3", "what": "Between the two ends of its descents, Si6–N5 breaks.", "unstable_mode_per_cm": "122i", "that_mode_mostly_changes": ["N5–Si6"], "free_energy_at_25_C_kJ_per_mol": {"ωB97M-V": 25.5, "PBE0-D3(BJ)": 20.4, "r²SCAN-D4": 11.8, "LC-ωPBE-D3(BJ)": 24.4, "ωB97M-V in C-PCM": 43.3}, "energy_without_thermal_terms_by_ωB97M-V_kJ_per_mol": -42.0, "centre": "Si6", "centre's_charge": 1.73, "centre's_neighbours": [{"atoms": "Si6–N5", "group": "NH₂(Si), which leaves", "length_ang": 2.481, "bond_order": 0.19, "charge": -0.98, "hydrogen_bonds_accepted": 0}, {"atoms": "Si6–N7", "group": "NH₃", "length_ang": 1.944, "bond_order": 0.45, "charge": -0.77, "hydrogen_bonds_accepted": 0, "angle_from_the_leaving_atom": 173}, {"atoms": "Si6–N8", "group": "NH₂", "length_ang": 1.722, "bond_order": 0.81, "charge": -1.04, "hydrogen_bonds_accepted": 0, "angle_from_the_leaving_atom": 84}, {"atoms": "Si6–N9", "group": "NH₂", "length_ang": 1.755, "bond_order": 0.73, "charge": -1.01, "hydrogen_bonds_accepted": 1, "angle_from_the_leaving_atom": 81}, {"atoms": "Si6–O10", "group": "O", "length_ang": 1.588, "bond_order": 0.97, "charge": -1.08, "hydrogen_bonds_accepted": 2, "angle_from_the_leaving_atom": 90}]}, {"point": "the products' complex", "molecules": "SiH₉N₃O₂ + SiH₈N₄ + 2 H₂O", "free_energy_at_25_C_kJ_per_mol": {"ωB97M-V": -48.9, "PBE0-D3(BJ)": -52.5, "r²SCAN-D4": -66.1, "LC-ωPBE-D3(BJ)": -53.2, "ωB97M-V in C-PCM": -34.4}, "energy_without_thermal_terms_by_ωB97M-V_kJ_per_mol": -112.8, "centre": "Si6", "centre's_charge": 1.75, "centre's_neighbours": [{"atoms": "Si6–N5", "group": "NH₂(Si), which leaves", "length_ang": 3.87, "bond_order": 0, "charge": -1.02, "hydrogen_bonds_accepted": 1}, {"atoms": "Si6–N7", "group": "NH₃", "length_ang": 2.031, "bond_order": 0.39, "charge": -0.76, "hydrogen_bonds_accepted": 0}, {"atoms": "Si6–N8", "group": "NH₃", "length_ang": 2.007, "bond_order": 0.4, "charge": -0.76, "hydrogen_bonds_accepted": 0}, {"atoms": "Si6–N9", "group": "NH₂", "length_ang": 1.729, "bond_order": 0.8, "charge": -1.05, "hydrogen_bonds_accepted": 0}, {"atoms": "Si6–O10", "group": "OH", "length_ang": 1.673, "bond_order": 0.7, "charge": -0.96, "hydrogen_bonds_accepted": 0}, {"atoms": "Si6–O11", "group": "O", "length_ang": 1.61, "bond_order": 0.87, "charge": -1.08, "hydrogen_bonds_accepted": 3}]}], "barrier": {"at_25_C_kJ_per_mol": {"ωB97M-V": 72.1, "PBE0-D3(BJ)": 71.7, "r²SCAN-D4": 64.8, "LC-ωPBE-D3(BJ)": 69.0, "ωB97M-V in C-PCM": 76.1}, "range_over_the_methods_kJ_per_mol": 11.3, "that_range_as_percent_of_ωB97M-V's_barrier": 16, "by_ωB97M-V_it_runs": "from the separate reactants to saddle 1", "its_parts_by_ωB97M-V_kJ_per_mol": {"energy_in_a_vacuum": 5.8, "the_continuum": 7.5, "zero_point_energy": 10.5, "thermal_enthalpy": -3.8, "minus_T_times_entropy": 52.0}, "the_same_rise_by_the_structures'_B3LYP-D4_kJ_per_mol": 69.1}, "rates": [{"celsius": 25, "barrier_by_ωB97M-V_kJ_per_mol": 72.1, "log10_of_the_rate_per_second_in_pure_water": {"ωB97M-V": 0.2, "PBE0-D3(BJ)": 0.2, "r²SCAN-D4": 1.4, "LC-ωPBE-D3(BJ)": 0.7, "ωB97M-V in C-PCM": -0.5}}, {"celsius": 80, "barrier_by_ωB97M-V_kJ_per_mol": 82.2, "log10_of_the_rate_per_second_in_pure_water": {"ωB97M-V": 0.7, "PBE0-D3(BJ)": 1.9, "r²SCAN-D4": 2.5, "LC-ωPBE-D3(BJ)": 1.2, "ωB97M-V in C-PCM": 0.1}}, {"celsius": 160, "barrier_by_ωB97M-V_kJ_per_mol": 97.2, "log10_of_the_rate_per_second_in_pure_water": {"ωB97M-V": 1.2, "PBE0-D3(BJ)": 2.2, "r²SCAN-D4": 2.7, "LC-ωPBE-D3(BJ)": 1.6, "ωB97M-V in C-PCM": 0.8}}], "net_reaction": {"about": "That bond's reaction with the neutral reagent, between separate molecules in the continuum with no explicit water, each at 1 mol/L but for water, which is pure. Against eight measured equilibria, ωB97M-V's net reactions are 28 kJ/mol (109%) too favourable for the four in which HF replaces a borate's OH, and 6 (47%) off on average for the rest.", "smiles": "N[Si](N)(N)N[Si](N)(N)N + O >> N[Si](N)(N)N + N[Si](N)(N)O", "free_energy_at_25_C_kJ_per_mol": {"ωB97M-V": -43.6, "PBE0-D3(BJ)": -40.4, "r²SCAN-D4": -46.1, "LC-ωPBE-D3(BJ)": -39.2, "CCSD(T)": -43.1, "ωB97M-V in C-PCM": -48.2}, "energy_without_thermal_terms_by_ωB97M-V_kJ_per_mol": -26.8}, "other_saddles_or_held_points": {"about": "These are the structures' own B3LYP-D4 energies, with no thermal terms, above the reactants' complex. None is on the paths above.", "list": [{"between": ["intermediate 1", "an adduct"], "is_a_saddle": true, "energy_kJ_per_mol": 20.8, "changing_bonds_ang": ["N–H 1.34", "O–H 1.18"]}, {"between": ["intermediate 2", "an adduct"], "is_a_saddle": true, "energy_kJ_per_mol": 38.4, "changing_bonds_ang": ["O–H 1.15", "O–H 1.28"]}, {"between": ["intermediate 1", "an adduct"], "is_a_saddle": true, "energy_kJ_per_mol": 39.3, "changing_bonds_ang": ["N–H 1.27", "O–H 1.76", "O–H 1.24"]}, {"between": ["intermediate 1", "an adduct"], "is_a_saddle": true, "energy_kJ_per_mol": 41.8, "changing_bonds_ang": ["N–H 1.24", "O–H 1.31"]}, {"between": ["intermediate 2", "an adduct"], "is_a_saddle": true, "energy_kJ_per_mol": 63.6, "changing_bonds_ang": ["N–H 1.13", "O–H 1.45"]}]}, "starts_in_the_search": 9033, "series": ["Si(NH₂)₃ bound to N, in which what changes is the group that leaves", "M(NH₂)₃–NHM(NH₂)₃, in which what changes is the element M", "Si(NH₂)₃–NHSi(NH₂)₃ with each etchant"], "structures_ang": {"the separate cluster": ["N 0.665 1.575 -2.107", "Si 1.224 0.614 -0.791", "N 1.332 -0.965 -1.476", "N 2.629 1.459 -0.245", "N 0.266 0.432 0.635", "Si -1.153 -0.499 0.961", "N -1.053 -2.204 1.181", "N -2.139 -0.341 -0.444", "N -1.681 0.076 2.503", "H -0.098 1.233 -2.685", "H 0.601 2.585 -1.997", "H 1.801 -1.103 -2.368", "H 1.472 -1.768 -0.868", "H 3.324 1.746 -0.932", "H 3.092 1.156 0.610", "H 0.599 0.973 1.432", "H -0.593 -2.575 2.010", "H -0.869 -2.800 0.378", "H -3.013 -0.858 -0.514", "H -2.219 0.563 -0.904", "H -1.711 1.079 2.677", "H -2.477 -0.377 2.947"], "the reactants' complex": ["N -2.221 -1.774 0.610", "Si -1.057 -1.345 -0.612", "N -0.707 -2.682 -1.635", "N -1.626 -0.129 -1.698", "N 0.244 -0.699 0.326", "Si 1.585 0.326 0.018", "N 1.234 1.981 -0.353", "N 2.392 0.409 1.556", "N 2.362 -0.317 -1.387", "O -1.574 2.494 0.116", "O 0.253 1.024 3.351", "O 0.530 0.273 -3.557", "O -2.281 0.675 2.158", "H -3.141 -2.058 0.271", "H -1.920 -2.459 1.307", "H -0.104 -2.538 -2.443", "H -0.510 -3.587 -1.211", "H -2.394 -0.385 -2.319", "H -1.802 0.793 -1.293", "H 0.014 -0.705 1.321", "H 1.608 2.702 0.263", "H 1.312 2.286 -1.322", "H 2.701 -0.477 1.958", "H 3.151 1.086 1.646", "H 3.203 0.157 -1.717", "H 2.510 -1.326 -1.419", "H -1.848 1.872 0.827", "H -0.616 2.299 -0.030", "H 0.410 0.499 4.151", "H 1.037 0.839 2.768", "H -0.282 0.179 -3.001", "H 1.241 0.063 -2.907", "H -1.399 0.707 2.591", "H -2.306 -0.184 1.667"], "saddle 1": ["N 1.584 1.912 -1.173", "Si 0.461 2.263 0.109", "N -0.683 3.328 -0.608", "N 1.252 2.964 1.466", "N -0.274 0.795 0.651", "Si 0.415 -0.705 1.114", "N 2.048 -0.227 1.466", "N 0.788 -1.803 -0.343", "N -0.068 -1.682 2.424", "O -2.262 -0.273 -1.930", "O -1.340 -3.940 -0.160", "O 0.380 -0.159 -2.706", "O -1.790 -1.466 0.303", "H 2.387 1.340 -0.908", "H 1.919 2.713 -1.709", "H -1.285 3.882 -0.002", "H -1.201 3.030 -1.433", "H 1.820 3.800 1.341", "H 0.762 3.001 2.359", "H -1.253 0.711 0.388", "H 2.200 0.697 1.868", "H 2.699 -0.899 1.867", "H 1.760 -2.128 -0.316", "H 0.181 -2.636 -0.393", "H -0.989 -2.096 2.512", "H 0.420 -1.598 3.312", "H 0.676 -1.282 -1.241", "H -2.810 -0.861 -2.470", "H -1.743 -4.157 -1.013", "H -1.639 -2.980 0.044", "H -0.587 -0.140 -2.503", "H 0.761 0.634 -2.247", "H -2.465 -1.272 0.968", "H -2.123 -0.766 -1.038"], "intermediate 1": ["N 1.149 2.038 -2.197", "Si -0.203 1.083 -1.667", "N -1.553 2.152 -1.684", "N -0.161 -0.320 -2.693", "N -0.131 0.481 -0.061", "Si 0.896 -0.730 0.677", "N 2.391 -0.222 1.447", "N 0.155 -2.306 0.985", "N -0.031 -0.150 2.500", "O 1.718 -1.218 -0.763", "O 2.810 2.321 0.177", "O -3.009 -0.284 1.907", "O -2.420 -2.189 0.005", "H 0.981 3.016 -2.427", "H 1.795 1.635 -2.874", "H -1.750 2.696 -2.521", "H -2.423 1.868 -1.237", "H -0.002 -0.183 -3.691", "H -0.891 -1.020 -2.563", "H 2.248 2.232 -0.631", "H 3.236 -0.653 1.075", "H 2.460 -0.174 2.461", "H -0.051 -2.583 1.944", "H 0.626 -3.081 0.521", "H 0.185 0.821 2.743", "H -1.058 -0.221 2.443", "H 1.183 -1.110 -1.578", "H -0.715 1.022 0.571", "H 0.267 -0.719 3.297", "H 2.660 1.473 0.668", "H -2.878 -0.971 1.206", "H -3.631 -0.683 2.533", "H -1.456 -2.245 0.295", "H -2.395 -1.776 -0.872"], "saddle 2": ["N 0.827 3.708 0.506", "Si 1.229 2.082 0.892", "N 1.125 1.992 2.595", "N 2.759 1.397 0.502", "N 0.110 1.134 -0.099", "Si -0.500 -0.634 0.288", "N -1.229 -2.507 0.614", "N -1.828 -0.054 1.232", "N 1.016 -1.173 0.893", "O -0.826 -0.956 -1.353", "O -0.088 -3.391 -2.389", "O -3.443 -1.370 -2.025", "O 0.708 0.851 -2.524", "H 1.323 4.467 0.970", "H 0.622 3.961 -0.459", "H 1.403 1.144 3.083", "H 0.373 2.467 3.087", "H 2.996 1.232 -0.475", "H 3.583 1.710 1.012", "H 0.517 1.061 -1.250", "H -1.211 -2.782 1.600", "H -2.199 -2.593 0.298", "H -2.423 -0.657 1.792", "H -1.848 0.900 1.579", "H 1.850 -0.590 0.852", "H 1.225 -2.137 1.130", "H 0.878 -3.421 -2.321", "H -2.500 -1.187 -1.789", "H -0.700 -3.215 0.096", "H -0.333 -2.505 -2.029", "H -3.951 -0.749 -1.482", "H -0.737 1.695 -0.233", "H -0.317 -0.342 -1.964", "H 1.589 0.462 -2.627"], "intermediate 2": ["N 2.567 -0.280 0.102", "Si 1.787 -0.759 -1.343", "N 2.960 -0.619 -2.572", "N 1.033 -2.272 -1.586", "N 0.404 0.399 -1.433", "Si -1.174 0.212 -0.140", "N -2.834 0.097 1.030", "N -1.833 -1.046 -1.139", "N -1.555 1.909 -0.441", "O -0.232 -0.152 1.109", "O -0.016 -2.609 1.926", "O 0.724 1.353 2.953", "O -0.084 3.525 1.376", "H 3.456 -0.703 0.356", "H 1.946 -0.187 0.906", "H 3.650 0.128 -2.569", "H 2.794 -0.975 -3.510", "H 0.121 -2.451 -1.169", "H 1.597 -3.118 -1.630", "H 0.046 0.446 -2.394", "H -3.730 0.279 0.567", "H -2.760 0.757 1.809", "H -2.800 -1.340 -1.035", "H -1.539 -1.163 -2.105", "H -2.515 2.206 -0.270", "H -1.272 2.296 -1.341", "H -0.113 -1.652 1.601", "H 0.349 0.750 2.216", "H -2.899 -0.833 1.453", "H -0.210 -2.570 2.873", "H 1.682 1.213 2.930", "H 0.785 1.334 -1.253", "H -0.601 2.978 0.726", "H 0.268 2.851 1.999"], "saddle 3": ["N 2.452 -0.949 0.471", "Si 1.830 -0.809 -1.130", "N 3.146 -0.533 -2.197", "N 1.030 -2.166 -1.809", "N 0.587 0.435 -1.002", "Si -1.615 0.216 0.120", "N -3.429 0.128 0.814", "N -1.901 -0.997 -1.068", "N -1.712 1.906 -0.344", "O -0.872 -0.117 1.484", "O 0.342 -2.462 1.791", "O 1.197 1.160 2.346", "O 0.214 3.440 1.069", "H 3.402 -1.296 0.590", "H 2.252 -0.210 1.150", "H 3.879 0.123 -1.939", "H 3.007 -0.538 -3.206", "H 0.202 -2.541 -1.353", "H 1.598 -2.923 -2.186", "H 0.316 0.774 -1.929", "H -4.169 0.304 0.125", "H -3.562 0.806 1.572", "H -2.858 -1.216 -1.338", "H -1.277 -1.110 -1.860", "H -2.616 2.356 -0.192", "H -1.424 2.123 -1.298", "H -0.205 -1.629 1.696", "H 0.370 0.653 2.027", "H -3.615 -0.793 1.223", "H 1.181 -2.173 1.368", "H 1.174 1.114 3.312", "H 0.914 1.254 -0.486", "H -0.490 2.938 0.579", "H 0.651 2.734 1.596"], "the products' complex": ["N 4.177 0.629 -0.180", "Si 2.625 -0.100 -0.071", "N 2.747 -1.566 -0.964", "N 1.529 1.150 -0.519", "N 2.013 -0.658 1.468", "Si -1.732 -0.298 0.558", "N -0.812 1.147 1.649", "N -2.701 -1.795 -0.364", "N -3.149 -0.026 1.509", "O -0.645 -1.449 1.102", "O -1.388 0.447 -0.827", "O -1.508 3.031 -1.104", "O -0.564 -0.914 -2.887", "H 5.009 0.071 -0.004", "H 4.315 1.585 0.143", "H 3.118 -1.539 -1.912", "H 1.995 -2.249 -0.903", "H 0.552 0.904 -0.723", "H 1.855 1.834 -1.199", "H 1.955 0.047 2.203", "H 0.109 1.367 1.250", "H -1.342 2.023 1.623", "H -3.525 -1.471 -0.878", "H -2.079 -2.225 -1.053", "H -0.645 3.359 -0.813", "H -3.259 0.770 2.130", "H -0.673 0.910 2.635", "H -1.455 2.025 -0.980", "H -4.047 -0.453 1.301", "H 0.292 -1.158 1.269", "H -1.323 -0.986 -3.484", "H 2.475 -1.481 1.857", "H -3.010 -2.543 0.264", "H -0.907 -0.386 -2.092"]}, "run_times": ["search by a learned potential (OrbMol-v2) plus a model of solvation (34 atoms): 920 s on 32 vCPUs (AMD EPYC).", "convergence of saddles, with the descents to their ends, by B3LYP-D4 in C-PCM water, in PySCF, 9 runs (34 atoms): 401 to 2,092 s each on 16 vCPUs (AMD EPYC, Intel Xeon).", "relaxation of the lowest candidates by B3LYP-D4 in C-PCM water, in PySCF, 5 runs (34 atoms): 424 to 589 s each on 16 vCPUs (AMD EPYC, Intel Xeon).", "vibrations by B3LYP-D4 in C-PCM water, in PySCF, 7 runs (34 atoms): 763 to 1,243 s each on 32 vCPUs (AMD EPYC, Intel Xeon).", "def2-TZVPD single points in PySCF, in four functionals in SMD water, and in ωB97M-V also in C-PCM and a vacuum, 8 runs (34 atoms): 707 to 1,368 s each on 8 vCPUs (AMD EPYC, Intel Xeon).", "search by a learned potential (OrbMol-v2) plus a model of solvation, 4 runs (12 to 22 atoms): 99 to 287 s each on 16 vCPUs (AMD EPYC).", "relaxation of the lowest candidates by B3LYP-D4 in C-PCM water, in PySCF (22 atoms): 317 s on 8 vCPUs (AMD EPYC).", "vibrations by B3LYP-D4 in C-PCM water, in PySCF (22 atoms): 383 s on 16 vCPUs (AMD EPYC).", "relaxation of the lowest candidates by B3LYP-D4 in C-PCM water, in PySCF, 4 runs (3 to 13 atoms): 17 to 146 s each on 4 vCPUs (AMD EPYC).", "vibrations by B3LYP-D4 in C-PCM water, in PySCF, 4 runs (3 to 13 atoms): 7 to 235 s each on 4 vCPUs (AMD EPYC, Intel Xeon).", "search by a learned potential (OrbMol-v2) plus a model of solvation (3 atoms): 10 s on 4 vCPUs (AMD EPYC).", "def2-TZVPD single points in PySCF, in four functionals in SMD water, and in ωB97M-V also in C-PCM and a vacuum, 5 runs (3 to 22 atoms): 18 to 472 s each on 4 vCPUs (AMD EPYC)."]}